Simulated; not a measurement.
{"formula": "Sc11Mg9Ni4", "space_group": "Cmmm", "property": "Bader charges", "method": {"name": "r²SCAN, with Bader's analysis of the density", "program": "our DFT code", "known_error": "In our tests on over 100 crystals, our DFT code's and VASP's mean charges of an element differed by 0.01 e in the median, and by about 0.3 e at most, in perchlorates, where our DFT code's match a calculation with all the electrons."}, "notes": ["Sites are numbered by element in the order of the structure's list, and are given only where an element's atoms differ by 0.05 e or more.", "A Bader charge is not an oxidation state: in a salt it's usually smaller, and in an alloy it also counts how the atoms share the space.", "Our own script averages the atoms' charges, and gives any maximum of the density on a bond between two like atoms of a non-metal or metalloid to those atoms.", "Electrons between the atoms, as in an electride, count as an atom's unless the density has a maximum there."], "caution": "Some of these results are doubtful; see the notes after them.", "values": {"mean_charges_e": {"Sc": 1.12, "Mg": null, "Ni": -2.94}, "charges_of_unlike_sites_e": {"Sc1": 0.74, "Sc2": 1.37, "Sc3": 0.82, "Sc4": 1.39, "Sc5": 1.1}, "mean_basin_volumes_Å3": {"Sc": 15.7, "Mg": 18.8, "Ni": 33.8}, "electrons_outside_the_atoms_per_formula_unit": null}, "structure": {"cell": {"a": 14.102, "b": 21.1, "c": 3.333}, "sites": [["Sc", "2a", 0, 0, 0], ["Sc", "4g", 0.3139, 0, 0], ["Sc", "4i", 0, 0.151, 0], ["Sc", "4i", 0, 0.3713, 0], ["Sc", "8p", 0.2446, 0.3345, 0], ["Mg", "2c", 0.5, 0, 0.5], ["Mg", "8q", 0.1069, 0.2563, 0.5], ["Mg", "8q", 0.1503, 0.071, 0.5], ["Ni", "8q", 0.1461, 0.4001, 0.5]], "relaxed_in": "r²SCAN", "starting_structure": "a calculated one from the Alexandria database"}, "ground_state": {"method": "r²SCAN", "program": "our DFT code", "energy_above_hull_meV_per_atom": 11, "magnetic_order": "antiferromagnetic", "kind_of_order_is_decided_in_this_method": false}, "notes_on_the_results": {"notes": ["The density has maxima away from the nuclei, whose 2.11 electrons per formula unit belong to no atom.", "Some are so faint that a small change of the density could remove them. Mg has +0.18 e with them and about +0.05 without, so its charge is not settled.", "The basins leave out 4% of the cell, where the density is under 0.001 electrons per bohr³ or belongs to no atom.", "The remaining notes are on the crystal's structure and ground state.", "The magnetic order is undecided, since the lowest states are too close to rank with confidence. DFT often gives a metal weak moments that the real one lacks, so this one's may not be real."]}, "run_times": {"this_property": ["Our DFT code, r²SCAN single point with Bader charges (48 atoms, 96 k-points, spin-polarised): 3.8 min on 16 vCPUs (AMD EPYC)."]}}